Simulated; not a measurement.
{"material": "amorphous Zn₇₂Sn₂₈ oxide", "family": "amorphous oxide semiconductors", "design": {"base": "Zn", "second": "Sn", "second_percent": 28, "third": null, "third_percent": 0, "fourth": null, "fourth_percent": 0}, "nominal_atomic_percent": {"O": 56.14, "Sn": 12.28, "Zn": 31.58}, "method": "One cell of this glass, which learned potentials quenched from the melt and DFT then relaxed. One cell's values scatter about the glass's. Springs kept the hot anions from pairing. So fast a quench leaves more disorder than a real glass has, and the composition may really crystallise or unmix. VASP then calculated the cells in r²SCAN+rVV10 at one k-point, without spin. A cell counts as relaxed if no force is over 0.15 eV/Å. A learned potential proposes how the ions follow a strain or a field, and directions in which it slides are pinned. That can leave one cell's modulus a fifth too high. The moduli are Voigt's averages, an upper bound. Neighbours are counted within 1.32 times the cation's usual distance to its three nearest anions, and their means are over the cations. The mean bond length averages each kind of bond's median. The formation energy is from the elements' crystals and molecules, whose runs had their own cutoff and k-meshes, with no correction. The electrons' responses are plain r²SCAN's. ε∞ is from our DFT code, by perturbation theory on a 3×3×3 mesh, with the cells as VASP had relaxed them. The ions' part of κ is VASP's, with Born charges from a finite field at one k-point. The spectrum is VASP's, of independent electrons on a 3×3×3 mesh, with the empty bands raised by HSE06's shift. Tauc's line is fitted where α is 30,000 to 200,000 per cm, and no gap is given where it ends well below the cells' lowest transitions. The index is at 633 nm, from our DFT code's ε∞, with that spectrum's dispersion.", "check_against_measurements": {"summary": "Against measurements on dense films and bulk glasses of oxides and oxynitrides, this method's mean error, and its root-mean-square error in a change, were: density 1% low and 5% (45 cases); Young's modulus 18% low and 21% (29 cases); index 1% high and 3% (34 cases); dielectric constant κ 3% low and 37% (76 cases); Tauc gap 13% low and 23% (31 cases, and 1 with no value). Over amorphous materials of all sorts, they were 1% high and 2% for 50 bond lengths, and 1% high and 13% for 53 coordination numbers. No formation energy or thermal conductivity was compared. Those cases had ε∞ from VASP's finite field at one k-point, so the index and κ with our DFT code's ε∞ haven't been compared with measurements.", "properties": {"density": {"bar": "met", "least_change_taken_as_resolved": "12%"}, "Young's modulus": {"bar": "missed, with an error in a change of 21% (23% among films), against a bar of 11% and 64% for predicting no change", "least_change_taken_as_resolved": "26%"}, "refractive index": {"bar": "missed, with an error in a change of 4.1% among films, against a bar of 3.5% and 19% for predicting no change", "least_change_taken_as_resolved": "7%"}, "dielectric constant κ": {"bar": "missed, with an error in a change of 37% (45% among films), against a bar of 15% and 90% for predicting no change", "least_change_taken_as_resolved": "57%"}, "mean bond length": {"bar": "missed, with an error in a change of 2.7% among films, against a bar of 2% and 22% for predicting no change", "least_change_taken_as_resolved": "4%"}, "mean coordination number": {"bar": "missed, with an error in a change of 13% (15% among films), against a bar of 10% and 69% for predicting no change", "least_change_taken_as_resolved": "17%"}}}, "atoms_in_the_cell": {"O": 55, "Sn": 12, "Zn": 31}, "density_g_per_cm3": 5.792, "youngs_modulus_gpa": 99.422, "mean_coordination": 4.605, "mean_bond_length_angstrom": 2.015, "formation_energy_ev_per_atom": -1.613, "static_dielectric_constant": 12.996, "refractive_index": 2.122, "bulk_modulus_gpa": 100.586, "shear_modulus_gpa": 37.23, "electronic_dielectric_constant": 4.213, "hse06_gap_between_levels_at_gamma_ev": 2.282, "failures": [], "structure_from_the_learned_potential": {"cubic_cell_side_angstrom": 10.758, "positions_angstrom": {"O": [[2.622, 2.596, 8.077], [3.418, 1.754, 10.415], [2.341, 7.596, 4.76], [7.781, 8.155, 5.711], [7.605, 10.191, 3.753], [6.102, 9.408, 9.028], [9.407, 0.257, 1.916], [10.716, 0.357, 4.88], [0.603, 8.774, 6.48], [5.247, 6.739, 6.187], [6.403, 0.836, 0.262], [0.696, 0.488, 10.568], [4.228, 9.482, 0.916], [5.42, 1.403, 8.482], [8.523, 10.412, 6.642], [8.81, 2.364, 4.85], [7.223, 8.622, 0.972], [5.084, 6.202, 1.472], [0.23, 0.445, 8.009], [10.651, 3.102, 6.619], [2.484, 7.164, 0.67], [9.271, 8.108, 8.623], [10.181, 6.133, 6.361], [3.054, 4.062, 2.11], [8.771, 4.964, 9.194], [1.556, 9.573, 2.546], [0.818, 5.789, 9.218], [8.568, 10.468, 9.914], [6.647, 7.16, 3.414], [5.313, 3.953, 7.434], [3.738, 4.841, 9.826], [8.472, 5.358, 3.905], [4.753, 9.002, 3.47], [7.575, 5.585, 1.085], [6.241, 3.713, 9.996], [7.71, 4.724, 6.387], [2.602, 5.211, 6.642], [1.022, 2.145, 2.359], [3.134, 10.223, 8.855], [8.197, 1.992, 7.804], [2.639, 10.545, 4.662], [10.656, 5.652, 1.341], [6.459, 6.705, 8.969], [1.176, 8.579, 9.438], [6.152, 1.252, 5.429], [3.99, 1.402, 2.585], [10.185, 8.21, 3.584], [10.059, 8.414, 0.43], [5.377, 4.441, 4.294], [0.343, 4.993, 4.252], [6.793, 3.178, 2.465], [5.133, 9.347, 6.324], [9.074, 2.831, 0.291], [3.47, 7.611, 8.426], [2.485, 2.978, 4.715]], "Sn": [[4.46, 3.095, 9.117], [9.476, 4.389, 5.458], [3.426, 10.301, 2.75], [9.723, 1.271, 6.569], [0.642, 6.977, 0.022], [5.338, 7.984, 7.849], [1.952, 1.036, 9.092], [6.692, 5.179, 2.816], [6.82, 10.1, 5.586], [10.318, 9.746, 9.524], [1.091, 9.197, 4.579], [5.579, 8.103, 1.884]], "Zn": [[8.228, 8.307, 3.714], [10.098, 6.251, 3.083], [2.727, 2.283, 1.34], [10.429, 1.689, 1.045], [10.513, 9.437, 1.939], [7.138, 0.551, 8.979], [6.069, 5.583, 10.573], [1.259, 6.25, 5.651], [7.649, 8.331, 9.797], [2.089, 8.871, 7.69], [6.334, 2.352, 6.97], [4.181, 8.035, 5.072], [7.011, 4.928, 8.193], [7.752, 10.506, 1.043], [3.327, 5.467, 0.898], [8.855, 3.059, 9.165], [1.546, 1.393, 4.205], [9.169, 4.81, 0.431], [9.929, 6.156, 8.248], [6.895, 2.363, 4.125], [4.834, 0.077, 10.065], [4.124, 3.123, 3.587], [7.1, 6.357, 5.532], [9.141, 0.729, 3.724], [1.864, 3.396, 6.491], [1.435, 3.95, 3.155], [2.639, 5.752, 8.519], [4.442, 4.949, 5.987], [7.02, 2.591, 0.654], [9.421, 8.488, 6.698], [3.06, 8.648, 10.263]]}}, "structure_relaxed_by_dft": {"cubic_cell_side_angstrom": 10.748, "positions_angstrom": {"O": [[2.609, 2.615, 8.088], [3.418, 1.749, 10.408], [2.328, 7.581, 4.727], [7.748, 8.154, 5.708], [7.581, 10.173, 3.728], [6.108, 9.395, 9.026], [9.394, 0.273, 1.918], [10.678, 0.354, 4.871], [0.595, 8.763, 6.47], [5.225, 6.723, 6.178], [6.39, 0.836, 0.273], [0.71, 0.469, 10.564], [4.225, 9.47, 0.923], [5.41, 1.39, 8.477], [8.481, 10.411, 6.641], [8.789, 2.382, 4.849], [7.218, 8.615, 0.986], [5.074, 6.196, 1.491], [0.223, 0.453, 7.996], [10.628, 3.108, 6.629], [2.481, 7.174, 0.695], [9.262, 8.098, 8.613], [10.167, 6.14, 6.351], [3.055, 4.055, 2.135], [8.791, 4.95, 9.176], [1.552, 9.562, 2.537], [0.832, 5.76, 9.222], [8.571, 10.471, 9.917], [6.627, 7.14, 3.429], [5.302, 3.936, 7.433], [3.761, 4.848, 9.84], [8.475, 5.362, 3.885], [4.755, 9.005, 3.486], [7.573, 5.629, 1.053], [6.246, 3.716, 9.978], [7.696, 4.718, 6.373], [2.607, 5.216, 6.637], [1.03, 2.133, 2.363], [3.125, 10.219, 8.827], [8.19, 1.994, 7.795], [2.627, 10.531, 4.665], [10.668, 5.627, 1.342], [6.458, 6.69, 8.955], [1.176, 8.556, 9.424], [6.131, 1.263, 5.402], [4.009, 1.395, 2.587], [10.172, 8.198, 3.58], [10.044, 8.397, 0.434], [5.44, 4.35, 4.308], [0.343, 4.985, 4.256], [6.867, 3.19, 2.43], [5.113, 9.34, 6.322], [9.108, 2.831, 0.262], [3.48, 7.611, 8.431], [2.469, 2.966, 4.73]], "Sn": [[4.46, 3.089, 9.119], [9.464, 4.393, 5.451], [3.42, 10.293, 2.754], [9.702, 1.27, 6.551], [0.647, 6.967, 0.027], [5.348, 7.976, 7.835], [1.949, 1.039, 9.08], [6.71, 5.179, 2.781], [6.787, 10.098, 5.557], [10.311, 9.734, 9.511], [1.077, 9.186, 4.57], [5.572, 8.102, 1.896]], "Zn": [[8.22, 8.297, 3.71], [10.103, 6.248, 3.075], [2.734, 2.283, 1.337], [10.433, 1.687, 1.043], [10.492, 9.446, 1.933], [7.144, 0.537, 8.951], [6.017, 5.584, 10.552], [1.26, 6.247, 5.648], [7.648, 8.302, 9.808], [2.086, 8.856, 7.675], [6.323, 2.334, 6.966], [4.161, 8.017, 5.081], [7.025, 4.896, 8.198], [7.738, 10.504, 1.05], [3.309, 5.469, 0.928], [8.95, 3.05, 9.121], [1.52, 1.386, 4.216], [9.155, 4.813, 0.423], [9.934, 6.165, 8.242], [6.844, 2.484, 4.162], [4.84, 0.071, 10.053], [4.101, 3.097, 3.621], [7.075, 6.349, 5.506], [9.085, 0.763, 3.709], [1.849, 3.406, 6.504], [1.411, 3.941, 3.149], [2.656, 5.752, 8.518], [4.447, 4.923, 5.984], [7.052, 2.583, 0.621], [9.393, 8.481, 6.685], [3.063, 8.646, 10.248]]}}, "run_times": ["r²SCAN response to a field in our DFT code, 4 runs (98 atoms): 28 to 33 s each on one H100."]}